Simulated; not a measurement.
{"formula": "Ge7F16", "space_group": "Cc", "property": "refractive index and optical absorption", "method": {"name": "r²SCAN+rVV10 by independent particles, moved to HSE06's gap, without excitons, local fields, phonons or spin–orbit coupling", "program": "dft", "known_error": "In our tests on 54 crystals with direct gaps over 1.2 eV, it missed the refractive index measured below the gap by 3% on average, while Abbe numbers were about a quarter too high, and absorption near the edge was often only half the measured."}, "notes": ["Local fields would lower the index and the absorption most for light polarised perpendicular to its layers. In our tests on four layered semiconductors, that index less the one within the layers was 0.2 to 0.6 too high, so a large birefringence may be half the real one, and a small one many times too small or of the wrong sign.", "The onsets rest on HSE06's gap, which is too narrow in such halides, and leave out excitons, which lower a real edge and so take back part of that error. In our tests on five, that gap lay from 1.5 eV under the measured edge of absorption to 0.3 above it.", "Coordinates of k are in the reciprocal axes of the conventional cell.", "The remaining notes are on the crystal's structure and ground state.", "The gap of a halide in r²SCAN+rVV10 is typically 25 to 35% too narrow, by our tests."], "values": {"refractive_index_at_long_wavelengths": 1.69, "electronic_permittivity": 2.84, "refractive_index_at_589_nm": 1.72, "refractive_index_at_589_nm_by_polarisation": {"along b": 1.69, "at 17° from a": 1.72, "at 17° from c": 1.74}, "birefringence_at_long_wavelengths": 0.038, "birefringence_at_589_nm": 0.044, "abbe_number": 35, "onset_of_direct_absorption_at_1_per_μm_eV": 5.83, "onset_above_band_gap_eV": 0.04, "onset_of_direct_absorption_at_10_per_μm_eV": 6.2, "direct_absorption_at_589_nm_per_μm": 0, "efficiency_of_an_ideal_solar_cell_0.5_μm_thick_by_direct_absorption_percent": 0.0}, "structure": {"cell": {"a": 17.753, "b": 7.405, "c": 10.041, "beta": 89.93}, "sites": [["Ge", "4a", 0, 0.0583, 0], ["Ge", "4a", 0.0712, 0.4144, 0.6649], ["Ge", "4a", 0.1373, 0.1462, 0.2889], ["Ge", "4a", 0.2181, 0.3239, 0.95], ["Ge", "4a", 0.282, 0.1679, 0.5973], ["Ge", "4a", 0.3529, 0.3911, 0.2349], ["Ge", "4a", 0.4257, 0.0692, 0.8897], ["F", "4a", 0.0624, 0.1428, 0.4365], ["F", "4a", 0.069, 0.3287, 0.2165], ["F", "4a", 0.0784, 0.0234, 0.7126], ["F", "4a", 0.138, 0.4568, 0.9039], ["F", "4a", 0.1598, 0.143, 0.0077], ["F", "4a", 0.2186, 0.4269, 0.1117], ["F", "4a", 0.2189, 0.2257, 0.7831], ["F", "4a", 0.2802, 0.4941, 0.3898], ["F", "4a", 0.3004, 0.1954, 0.9901], ["F", "4a", 0.338, 0.023, 0.7026], ["F", "4a", 0.3481, 0.3659, 0.6574], ["F", "4a", 0.3734, 0.136, 0.4486], ["F", "4a", 0.4312, 0.4956, 0.3457], ["F", "4a", 0.4464, 0.3779, 0.0875], ["F", "4a", 0.4896, 0.1147, 0.292], ["F", "4a", 0.4931, 0.0079, 0.0452]], "relaxed_in": "r²SCAN+rVV10", "starting_structure": "a calculated one from the Materials Project"}, "ground_state": {"method": "r²SCAN+rVV10", "program": "dft", "energy_above_hull_meV_per_atom": 9, "magnetic_order": "none"}, "notes_on_the_results": {"notes": ["Every transition is moved up by 0.84 eV, which makes the least direct gap 5.81 eV, as in HSE06. That is also its band gap, to within 0.02 eV.", "The transition across r²SCAN+rVV10's least direct gap, at a point near k = (1, 0.4, 0), is weak: its Kane energy 2|p|²/m is 0.12 eV, as a mean over polarisations. The first transition at that point whose mean Kane energy is 1 eV or more lies 0.52 eV higher.", "Some polarisation reaches 1 per μm at 5.81 eV, and at 5.98 eV all of them do, a spread of 0.17 eV. The first polarisation lies at 20° from c and the last along b, 90° apart.", "Up to 13 eV, the mean ε₂, smoothed, has peaks of 5.5 at 7.0 eV and 2.5 at 10.0 eV."]}, "run_times": {"this_property": ["HSE06 single point with band energies (46 atoms, 12 k-points, bands at 4 k-points): 92 s on 32 vCPUs (AMD EPYC).", "r²SCAN+rVV10 single point with independent-particle optics, 2 runs (46 atoms, 36 k-points): 67 s (1 k-point for the optics, 88 empty bands) and 18 min (140 empty bands) on 16 vCPUs (AMD EPYC).", "Together these used 5.8 vCPU-hours."]}}